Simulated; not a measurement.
{"formula": "Ca8MgRh2", "space_group": "C2/m", "property": "relaxed structure and formation energy", "method": {"name": "r²SCAN", "program": "dft", "known_error": "On alloys and other crystals with few anions or none in our tests, it missed measured formation enthalpies by 0.05 eV per atom and volumes by 1.5% on average. Its competing phases and elements may have used any of our builds. Put on one zero, their energies agreed within 0.13 meV per atom in nine of ten, but about one magnetic run in fifty ended in another state."}, "notes": ["A learned potential took the relaxation's first steps, and DFT finished it. No distortion of lower symmetry was looked for, except any that an order of spins or orbitals brings, so the crystal may be unstable against one.", "The hull is built from a list of measured and predicted phases of these elements, in the same method. Most of those were relaxed by a learned potential and then loosely by DFT, which in a few left the potential's cell as it was.", "In our tests the cohesive energies of 22 transition metals missed by 0.4 eV per atom on average, and a compound carries its elements' errors in proportion.", "The states at the Fermi level are averaged over about 0.1 eV.", "A label such as Ca1 counts that element's sites, in the structure's order.", "The formation energy is relative to fcc Ca, hcp Mg and fcc Rh.", "Our list of phases has no other structure of this formula, so none was compared."], "caution": "Some of these results are doubtful; see the notes after them.", "structure": {"cell": {"a": 9.126, "b": 13.517, "c": 5.765, "beta": 102.1}, "sites": [["Ca", "4g", 0, 0.2542, 0], ["Ca", "4i", 0.3903, 0, 0.2172], ["Ca", "8j", 0.1958, 0.1371, 0.579], ["Mg", "2a", 0, 0, 0], ["Rh", "4h", 0, 0.3164, 0.5]], "relaxed_in": "r²SCAN", "before_relaxation": {"source": "a calculated one from the Alexandria database", "space_group": "C2/m", "cell": {"a": 9.149, "b": 13.531, "c": 5.761, "beta": 102.37}, "sites": [["Ca", "4g", 0, 0.2535, 0], ["Ca", "4i", 0.3903, 0, 0.2151], ["Ca", "8j", 0.1963, 0.1363, 0.5793], ["Mg", "2a", 0, 0, 0], ["Rh", "4h", 0, 0.316, 0.5]]}}, "values": {"formation_energy_eV_per_atom": -0.198, "energy_above_hull_meV_per_atom": 48, "cohesive_energy_eV_per_atom": 2.86, "band_gap_eV": 0.0, "states_at_fermi_level_per_eV_per_atom": 0.65, "unenhanced_sommerfeld_coefficient_mJ_per_K2_per_mol_of_atoms": 1.54, "density_g_per_cm3": 2.63, "volume_Å3_per_atom": 31.61, "magnetic_order": "none", "dimensions_of_bonding": 3, "is_polar": false, "nearest_neighbours_Å": {"Ca–Rh": 2.97, "Ca–Mg": 3.44}, "neighbours": {"Ca1": "2 Rh at 3.00 Å (147° apart), 1 Mg at 3.44 Å and 8 Ca at 3.60 to 3.79 Å", "Ca2": "2 Rh at 3.02 Å (110° apart), 6 Ca at 3.45 to 3.76 Å and 1 Mg at 3.52 Å", "Ca3": "2 Rh at 2.97 and 2.99 Å (111° apart), 7 Ca at 3.39 to 3.79 Å and 2 Mg at 3.79 and 3.91 Å", "Mg": "12 Ca at 3.44 to 3.91 Å [cuboctahedron]", "Rh": "8 Ca at 2.97 to 3.02 Å [square antiprism]"}, "lowest_mixture_of_other_formulas": [{"formula": "Ca5Rh", "space_group": "Pnma", "share_of_atoms": 0.818, "formation_energy_eV_per_atom": -0.215, "structure_is_from": "the Materials Project"}, {"formula": "CaMg2Rh", "space_group": "Pnma", "share_of_atoms": 0.182, "formation_energy_eV_per_atom": -0.385, "structure_is_by_analogy": true}], "energy_above_that_mixture_meV_per_atom": 48}, "notes_on_the_results": {"notes": ["In a separate calculation of its elastic constants at 0 K, a strain lowered the structure's energy, so it came out mechanically unstable. These values are for it undistorted.", "No moments survive from a start with parallel spins. The first, coarse run had moments, which died in the relaxation."]}, "run_times": {"relaxation_and_ground_state": ["The learned potential PET-MAD, first guess at the structure, which DFT may not use (11 atoms): 11 s on 4 vCPUs (AMD EPYC).", "r²SCAN single point, 2 runs (11 atoms): 16 s (96 k-points, light settings) and 23 s (30 k-points, spin-polarised) on 4 vCPUs (AMD EPYC).", "r²SCAN single point, 2 runs (11 atoms): 12 s (96 k-points, spin-polarised, light settings) and 13 s (288 k-points) on 16 vCPUs (AMD EPYC).", "r²SCAN relaxation (11 atoms, 128 k-points, spin-polarised, 4 steps): 29 s on 16 vCPUs (AMD EPYC).", "r²SCAN single point with band energies (11 atoms, 144 k-points, bands at 186 k-points): 15 s on 16 vCPUs (AMD EPYC).", "Together these used 22 vCPU-minutes."]}}